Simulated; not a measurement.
{"formula": "Al2SbAs", "space_group": "P-4m2", "property": "a dopant's or impurity's charge states, levels and formation energy", "of": {"defect": "Bi on As's site"}, "series": ["Guests on As's site in Al2SbAs (P-4m2)", "Bi on As's site in different crystals"], "results": {"r²SCAN+rVV10": {"method": {"name": "r²SCAN+rVV10 supercell at one k-point, searched from several starting structures in PBEsol, corrected for its size, and set against HSE06's band edges, with the energies of the states that are stable or nearly so from a larger supercell of 96 atoms at four k-points", "program": "VASP 6.6.1 for the supercells and the alignment of the band edges, and our DFT code for the host's permittivities, gap in HSE06 and competing phases, with our own scripts for the search, the relaxations and the size correction", "known_error": "As it's run here, against 16 measured levels of s and p elements on a site (12 in Si or Ge), this method was 0.09 eV off on average, or 7% of the gap (34% at worst), where guessing mid-gap is 31% off. That passed our mark. It gave no value for 2 more. The tests of the method as it's run here weren't blind: the calculation, and our rules for which values count, were refined after results on those cases had been seen, though nothing was fitted to them. Formation energies were checked only for 8 interstitial 3d metals in Si, and were 0.43 eV (16%) from measured ones on average, and mostly too low.", "formation_energies": "They are VASP's, all lowered by 0.08 eV, which is our DFT code's difference from it on single points at a charge of 0, each with its own elements. That is because VASP's PAW files here are lighter."}, "values": {"host_band_gap_in_HSE06_eV": 1.33, "stable_charges": [0], "transition_levels": [], "formation_energy_with_fermi_level_at_valence_band_top_eV": {"0": 0.03}, "formation_energy_with_fermi_level_in_mid_gap_eV": 0.03, "growth_for_these_energies": {"favours_the_defect": "most", "chemical_potentials_from_elements_at_0_K_eV": {"Bi": 0.0, "As": -1.22}, "in_equilibrium_with": ["the phases into which the crystal would decompose, in its place", "elemental Al", "elemental Bi", "solid AlAs from the Materials Project"]}}, "bader_charges": {"method": "Bader's partition of r²SCAN+rVV10's density in our DFT code, on VASP's structures and spins, in units of e. They are usually much smaller than formal charges.", "by_the_cell's_charge": {"0": {"guest": -1.71, "atom_that_it_replaces": -2.06, "nearest_neighbours": [{"element": "Al", "count": 4, "mean_charge": 1.91, "in_the_perfect_crystal": 1.99}]}}}, "second_code": {"method": "Our DFT code repeated the stable states in r²SCAN+rVV10 as single points on VASP's structures and spins, with its own PAW files and its own energies of the elements. It then searched each for a lower electronic state, with the spin free and the atoms held. The structures, the band edges, any change in a larger supercell and any hydrogen-like estimate are taken from the first calculation, so those aren't checked.", "formation_energy_from_the_elements_in_mid_gap": {"VASP_eV": 1.32, "dft_eV": 1.24, "difference_as_percent": -6.3}, "search_by_charge": {"0": "It found no state more than 0.05 eV lower."}}}, "HSE06": {"method": {"name": "HSE06 supercell at one k-point, with the atoms relaxed from where r²SCAN+rVV10 left them after a search in PBEsol, and corrected for its size, with r²SCAN+rVV10's changes of energy in a larger supercell of 96 atoms at four k-points", "program": "Our DFT code, after the semilocal runs in VASP 6.6.1, with our own scripts for the search, the relaxations and the size correction", "known_error": "As it's run here, against 18 measured levels of s and p elements on a site (13 in Si or Ge), this method was 0.08 eV off on average, or 9% of the gap (36% at worst), and mostly too high, where guessing mid-gap is 32% off. That passed our mark. The tests of the method as it's run here weren't blind: the calculation, and our rules for which values count, were refined after results on those cases had been seen, though nothing was fitted to them."}, "values": {"host_band_gap_eV": 1.34, "stable_charges": [0], "transition_levels": []}}, "DD-RSH-CAM": {"method": {"name": "DD-RSH-CAM supercell at one k-point, with the atoms relaxed from where r²SCAN+rVV10 left them after a search in PBEsol, and corrected for its size, with r²SCAN+rVV10's changes of energy in a larger supercell of 96 atoms at four k-points", "program": "Our DFT code, after the semilocal runs in VASP 6.6.1, with our own scripts for the search, the relaxations and the size correction", "known_error": "As it's run here, against 16 measured levels of s and p elements on a site (13 in Si or Ge), this method was 0.10 eV off on average, or 10% of the gap (42% at worst), and mostly too high, where guessing mid-gap is 31% off. That passed our mark. It gave no value for 2 more. The tests of the method as it's run here weren't blind: the calculation, and our rules for which values count, were refined after results on those cases had been seen, though nothing was fitted to them."}, "values": {"host_band_gap_eV": 1.42, "stable_charges": [0], "transition_levels": []}}}, "formation_energy_from_the_elements_in_mid_gap": {"about": "The guest comes from its element at 0 K, and any atom that it replaces returns to its own, so no compound limits their chemical potentials. The Fermi level is in the middle of HSE06's gap, and each method has its own lowest charge there. The elements have r²SCAN's structures and magnetic orders in each method, but for weak moments and moves worth under 0.05 eV, and any change that r²SCAN found in a larger supercell is added in each. Unless it's noted otherwise, the r²SCAN and rev-vdW-DF2 values are VASP's, shifted by our DFT code's difference from it on single points in r²SCAN. The HSE06 value comes from the same code and supercells as its levels, with no dispersion forces. The rev-vdW-DF2 value comes from single points in VASP on r²SCAN's structures and spins, at each charge within 0.5 eV of the lowest in r²SCAN. HSE06's and rev-vdW-DF2's formation energies haven't been checked against measurements.", "r²SCAN+rVV10": {"program": "VASP, shifted towards our DFT code", "charge": 0, "energy_eV": 1.24}, "HSE06": {"program": "our DFT code", "charge": 0, "energy_eV": 1.2, "by_charge_with_fermi_level_at_valence_band_top_eV": {"0": 1.2}}, "rev-vdW-DF2": {"program": "VASP, shifted towards our DFT code", "charge": 0, "energy_eV": 1.26}, "agreement": {"on_the_sign": "they agree", "spread_eV": 0.06, "spread_as_percent_of_the_mean_size": 5}}, "explaining_quantities": {"about": "These are for the first supercell, and the charges that came out stable, except those whose energy is only an estimate. Each functional relaxes from the last one's structure, and stops once it's predicted to gain under 8 meV more (16 in r²SCAN, after its first step), so distances may be a few hundredths of an Å off its own minimum, or still the last one's. One k-point can split bonds that should be equal, by as much as 6% for a soft centre in a narrow gap, and so a splitting of that size doesn't show a real distortion. A guest's move off its site may be false too. Orbitals are Kohn–Sham ones at the supercell's one k-point, which misses the band edges, and count from that functional's own valence-band top with no correction for the cell's charge, so they aren't transition levels. The nearest atoms needn't all be bonded.", "host_band_edges_on_r²SCAN+rVV10's_structure_with_the_mean_potentials_aligned": {"r²SCAN+rVV10": {"valence_band_top_eV": 0.0, "conduction_band_bottom_eV": 1.02}, "HSE06": {"valence_band_top_eV": -0.25, "conduction_band_bottom_eV": 1.08}}, "host_static_permittivity_in_r²SCAN_principal_values": [11.1, 11.1, 11.2], "r²SCAN+rVV10": {"moments_and_shares": "within VASP's atomic spheres", "nearest_atoms_of_the_replaced_atom_Å": {"Al": [2.49, 2.49, 2.49, 2.5]}, "by_charge": {"0": {"no_atom_moved_in_this_functional": true, "nearest_atoms_Å": {"Al": [2.7, 2.7, 2.71, 2.71]}, "guest_off_its_site_Å": 0.0, "largest_move_of_a_host_atom_Å": 0.21, "the_cell's_moment_μB": 0, "highest_filled_orbital": {"eV": -0.27, "percent_on_the_guest": 11}, "lowest_empty_orbital": {"eV": 1.49, "percent_on_the_guest": 4}}}}, "HSE06": {"moments_and_shares": "Hirshfeld's and Voronoi's, in our DFT code", "nearest_atoms_of_the_replaced_atom_Å": {"Al": [2.5, 2.5, 2.5, 2.5]}, "by_charge": {"0": {"nearest_atoms_Å": {"Al": [2.68, 2.68, 2.69, 2.69]}, "guest_off_its_site_Å": 0.0, "largest_move_of_a_host_atom_Å": 0.19, "the_cell's_moment_μB": 0, "highest_filled_orbital": {"eV": -0.32, "percent_on_the_guest": 5}, "lowest_empty_orbital": {"eV": 1.83, "percent_on_the_guest": 2}}}}, "DD-RSH-CAM": {"moments_and_shares": "Hirshfeld's and Voronoi's, in our DFT code", "nearest_atoms_of_the_replaced_atom_Å": {"Al": [2.5, 2.5, 2.5, 2.5]}, "by_charge": {"0": {"nearest_atoms_Å": {"Al": [2.69, 2.69, 2.69, 2.69]}, "guest_off_its_site_Å": 0.0, "largest_move_of_a_host_atom_Å": 0.2, "the_cell's_moment_μB": 0, "highest_filled_orbital": {"eV": -0.31, "percent_on_the_guest": 5}, "lowest_empty_orbital": {"eV": 1.9, "percent_on_the_guest": 2}}}}}, "structure": {"host": {"relaxed_in": "r²SCAN+rVV10", "relaxed_by": "our DFT code", "cell": {"a": 4.179, "c": 5.918}, "sites": [["Al", "2g", 0, 0.5, 0.2691], ["Sb", "1a", 0, 0, 0], ["As", "1c", 0.5, 0.5, 0.5]], "starting_structure": "an ordered model of a disordered alloy, made by putting other elements into a structure from the Materials Project or the Crystallography Open Database and relaxing it with the learned potential PET-OMat"}, "defect_in_r²SCAN+rVV10": {"supercell_vectors_Å": [[-4.179, -8.358, -5.918], [4.179, -8.358, 5.918], [-8.358, 4.179, 5.918]], "the_16_nearest_atoms_from_the_guest_by_charge_Å": {"0": [["Al", 0.01, -2.26, 1.48], ["Al", 0.0, 2.26, 1.48], ["Al", 2.27, 0.0, -1.47], ["Al", -2.26, 0.0, -1.48], ["As", 0.02, -4.22, 0.0], ["As", -0.01, 4.22, 0.0], ["Sb", 2.11, -2.12, -2.99], ["Sb", 2.11, 2.12, -3.0], ["Sb", -2.12, -2.1, 3.0], ["As", 4.24, 0.01, 0.03], ["Sb", -2.12, 2.12, -3.0], ["Sb", -2.12, -2.12, -2.99], ["Sb", -2.12, 2.12, 3.0], ["Sb", 2.13, -2.11, 3.0], ["As", -4.24, -0.01, -0.01], ["Sb", 2.12, 2.12, 3.01]]}}}, "notes": {"on all the methods": ["Charges from +2 to −2 were calculated, in a supercell of 48 atoms whose images lie 11.1 Å apart. There, at one mean-value k-point, away from Γ, VASP relaxed 24 defect structures with PBEsol, and then, with r²SCAN+rVV10, the best at each charge that the defect held. A relaxation stops, often at its first step in the second functional, once it is predicted to gain under 4 meV more in the first or 8 meV in the second (16 after its first step), and that gain is counted. One that runs out of steps may have up to 50 meV left. The size correction (after Kumagai and Oba) uses a static permittivity of 11.1 to 11.2 by axis. Of the structures in PBEsol, 8 began from random distortions, at charges of +1 and 0. Where PBEsol left other forms near the best there, the lowest few were relaxed in r²SCAN+rVV10 too. That stage found no clearly lower state that is counted.", "Spin–orbit coupling is left out, and could move a level in the 6p shell of Bi by half an eV or more, though hardly one in its 6s shell.", "An electron that might trap itself beside it wasn't sought.", "Only the nearest neighbours are listed, so longer bonds may be left out.", "Every value leaves out spin–orbit coupling, which in r²SCAN+rVV10 narrows the host's gap by 0.17 eV (17%).", "The host was relaxed with its symmetry kept. On a coarser k-mesh that both codes took, VASP's gap with the supercell's PAW files differs from our DFT code's in HSE06 by +0.025 eV (+1.9%), and in DD-RSH-CAM by +0.101 eV (+7.2%). The conduction-band bottom is set by our DFT code's gap, so depths below it from VASP's cells would change by as much against VASP's own.", "DD-RSH-CAM's share of exact exchange comes from the electronic permittivity in r²SCAN, and wasn't made self-consistent. Fitted to the screening in the random-phase approximation on r²SCAN's bands, its inverse range is 1.17 Å⁻¹.", "The search can still miss a lower structure. In 91 settled defects of a random sample, twelve further random starting structures at each charge that they held lowered the least energy at some Fermi level by over 0.1 eV in 11, in r²SCAN's first supercell. The median of those falls was 0.4 eV (17% of the gap), and the largest 1.9 eV. Counting unstable charges too, 27 of 424 states fell by over 0.1 eV. This record's values include no such further random structures.", "To scale any error here, 0.1 eV is 7.5% of this crystal's gap in HSE06. The tests and other runs of ours that the methods' notes cite mostly used earlier builds of the programs."], "on r²SCAN+rVV10": ["Aligned by the mean electrostatic potential, HSE06's valence-band top lies 0.25 eV below r²SCAN+rVV10's, and its conduction-band bottom 0.06 eV above r²SCAN+rVV10's, whose gap is 1.02 eV with the supercell's settings. Unless it is said below, a deep level stays put while those edges move, so its depth changes by that edge's shift.", "With r²SCAN+rVV10, VASP also relaxed the states that are stable or nearly so in a larger supercell, of 96 atoms whose images lie 14.5 Å apart, and corrected them likewise. That changed their energies by −0.03 eV at 0. In that cell they and the perfect crystal were last relaxed with four k-points in place of one, which by itself changed their energies by up to 0.01 eV. The results include those changes, while the structures are the first cell's. Any other charge takes the change of the nearest one that was repeated. Counting from the valence-band top, the first cell alone gave no level in the gap.", "The defect is neutral at every Fermi level, with no level in the gap. No positive state was found to be stable in the gap (though the crossing (+1/0) lies only 0.34 eV inside the valence band).", "At a charge of 0, it has 4 Al at 2.70 Å, where As had 4 Al at 2.50 Å.", "These energies put the crystal 37 meV per atom above its competing phases of other formulas, so it is taken as level with them, which narrows the chemical potentials' range or fixes them.", "At a charge of +2 and +1, where it isn't stable, the last carriers may be the band's own, which only so small a cell holds near the defect.", "The chemical potentials rest on energies at 0 K in r²SCAN+rVV10, by our DFT code, of the elements, the host and any competing phases, each relaxed within its symmetry and searched for lower magnetic states in small cells. Those phases were picked from lists of known and predicted crystals by earlier calculations and learned potentials' estimates, so one may have been missed. Unmeasured cells that seem to be only the host with a little of the guest weren't counted."], "on HSE06": ["Our DFT code then relaxed the perfect cell and three of the defect's structures in HSE06, on the same lattice but without dispersion forces. The perfect cell's atoms moved by up to 0.01 Å, which gained 0.01 eV, and the defect's structures were given the same moves beforehand. The valence-band top and the gap of 1.34 eV are HSE06's by our DFT code for the crystal's own cell, whose atoms were relaxed likewise, but on a k-mesh and with its symmetry kept. That widened the gap by 0.01 eV.", "At each structure's end our DFT code searched for a lower electronic state, with the net spin free. The atoms were held in that search, so it can miss a state that is lower only once they have moved. For the states that count it found none more than 0.03 eV lower.", "With r²SCAN+rVV10, VASP also relaxed the states that are stable or nearly so in a larger supercell, of 96 atoms whose images lie 14.5 Å apart, and corrected them likewise. That changed their energies by −0.03 eV at 0. In that cell they and the perfect crystal were last relaxed with four k-points in place of one, which by itself changed their energies by up to 0.01 eV. HSE06 wasn't run in that cell, and its energies at those charges are given the same changes. Any other charge takes the change of the nearest one that was repeated.", "The defect is neutral at every Fermi level, with no level found in the gap. No positive state was found to be stable in the gap (though the crossing (+1/0) lies only 0.29 eV inside the valence band). No negative state was found to be stable in the gap.", "Counting from the valence-band top, the study from r²SCAN+rVV10's energies, in HSE06's gap of 1.33 eV on r²SCAN's structure, has no level in the gap.", "At a charge of 0, it has 4 Al at 2.69 Å, where As had 4 Al at 2.50 Å.", "The defect's own relaxation in HSE06 gained 0.01 eV at +2, 0.01 eV at +1 and 0.01 eV at 0."], "on DD-RSH-CAM": ["Our DFT code then relaxed the perfect cell and three of the defect's structures in DD-RSH-CAM, on the same lattice but without dispersion forces. The perfect cell's atoms moved by up to 0.01 Å, which gained 0.00 eV, and the defect's structures were given the same moves beforehand. The valence-band top and the gap of 1.42 eV are DD-RSH-CAM's by our DFT code for the crystal's own cell, whose atoms were relaxed likewise, but on a k-mesh and with its symmetry kept. That widened the gap by 0.01 eV. DD-RSH-CAM's share of exact exchange falls from 100% at short range to 11% at long range, which is the inverse of the crystal's electronic permittivity, and is half way between at 0.4 Å.", "At each structure's end our DFT code searched for a lower electronic state, with the net spin free. The atoms were held in that search, so it can miss a state that is lower only once they have moved. For the states that count it found none more than 0.03 eV lower.", "With r²SCAN+rVV10, VASP also relaxed the states that are stable or nearly so in a larger supercell, of 96 atoms whose images lie 14.5 Å apart, and corrected them likewise. That changed their energies by −0.03 eV at 0. In that cell they and the perfect crystal were last relaxed with four k-points in place of one, which by itself changed their energies by up to 0.01 eV. DD-RSH-CAM wasn't run in that cell, and its energies at those charges are given the same changes. Any other charge takes the change of the nearest one that was repeated.", "The defect is neutral at every Fermi level, with no level found in the gap. No positive state was found to be stable in the gap (though the crossing (+1/0) lies only 0.21 eV inside the valence band). No negative state was found to be stable in the gap.", "Counting from the valence-band top, the study from r²SCAN+rVV10's energies, in HSE06's gap of 1.3 eV, has no level in the gap.", "At a charge of 0, it has 4 Al at 2.69 Å, where As had 4 Al at 2.50 Å.", "The defect's own relaxation in DD-RSH-CAM gained 0.01 eV at +2, 0.01 eV at +1 and 0.00 eV at 0."]}, "run_times": ["HSE06 single point, with a search for lower states, in our DFT code (48 atoms): 80 s on 8 vCPUs (AMD EPYC).", "HSE06 relaxation, with a search for lower states, in our DFT code, 4 runs (48 atoms): 55 to 1,114 s each on 8 vCPUs (AMD EPYC, Intel Xeon).", "HSE06 band edges of the host in our DFT code (4 atoms): 5 s on 16 vCPUs (AMD EPYC).", "HSE06 relaxation of the host's own cell in our DFT code (4 atoms): 9 s on 8 vCPUs (AMD EPYC).", "HSE06 band edges of the host in our DFT code (4 atoms): 7 s on 8 vCPUs (AMD EPYC).", "DD-RSH-CAM single point, with a search for lower states, in our DFT code (48 atoms): 116 s on 8 vCPUs (AMD EPYC).", "DD-RSH-CAM relaxation, with a search for lower states, in our DFT code, 4 runs (48 atoms): 111 to 441 s each on 8 vCPUs (AMD EPYC, Intel Xeon).", "DD-RSH-CAM band edges of the host in our DFT code (4 atoms): 6 s on 16 vCPUs (AMD EPYC).", "DD-RSH-CAM relaxation of the host's own cell in our DFT code (4 atoms): 16 s on 8 vCPUs (Intel Xeon).", "DD-RSH-CAM band edges of the host in our DFT code (4 atoms): 11 s on 8 vCPUs (AMD EPYC).", "HSE06 single point of a reference in our DFT code, 2 runs (2 atoms): 16 to 28 s each on 8 vCPUs (AMD EPYC).", "r²SCAN+rVV10 single point, with a search for lower states, in our DFT code, 2 runs (48 atoms): 30 to 33 s each on 8 vCPUs (AMD EPYC).", "r²SCAN+rVV10 single point of a reference in our DFT code, 2 runs (2 atoms): 4 to 8 s each on 8 vCPUs (AMD EPYC, Intel Xeon)."]}